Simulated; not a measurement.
{"formula": "Y6In2N", "space_group": "Fm-3m", "property": "surface energy and work function", "of": {"face": "(1 1 0)", "termination": "half a plane of Y, with half a plane of Y at 0.08 Å and Y2In2N at 1.76 Å beneath it as cut"}, "method": {"name": "r²SCAN on a slab", "program": "dft", "known_error": "In our r²SCAN tests on four faces of Fe and Ni, work functions were 0.25 to 1.0 eV too low, and Fe's mean surface energy matched measurement; other magnets' are untested."}, "notes": ["The slab was started in the crystal's magnetic order, and no other was tried at the face.", "The surface stress is rough: in our test on one face of a metal, it went from 0.8 to 1.9 N/m with the mesh and the thickness.", "The cut isn't flat, but goes round some atoms.", "The cut breaks 24.0 Y–Y (3.35 to 3.52 Å), 18.0 Y–In (3.44 Å) and 3.0 Y–N (2.37 Å) bonds per nm², for the two new faces together.", "The slab is bare and stoichiometric. A learned potential (PET-OMat) chose its cut and starting positions, from which r²SCAN relaxed it. A reconstruction may have been missed, and no other thickness was tried."], "caution": "The crystal's structure or ground state is in some doubt; see the notes after the results.", "structure": {"cell": {"a": 9.72}, "sites": [["Y", "24e", 0.244, 0, 0], ["In", "8c", 0.25, 0.25, 0.25], ["N", "4a", 0, 0, 0]], "relaxed_in": "r²SCAN", "starting_structure": "a calculated one from the Alexandria database", "slab": {"atoms": 27, "thickness_A": 10.3, "surface_cell": {"a": 6.87, "b": 9.72, "gamma": 90.0}}}, "values": {"surface_energy_J_per_m2": 1.18, "work_function_eV": 2.68, "tensile_surface_stress_averaged_over_directions_N_per_m": 1.6, "outer_atoms_move_out_from_slab_middle_A": {"Y": -0.31}}, "ground_state": {"method": "r²SCAN", "program": "dft", "energy_above_hull_meV_per_atom": 61, "magnetic_order": "ferromagnetic", "kind_of_order_is_decided_in_this_method": false}, "notes_on_the_results": {"notes": ["Another cut of this face gives 1.2 J/m².", "The remaining notes are on the crystal's structure and ground state.", "The magnetic order is undecided, since a rougher run with opposed spins, which are slight within the atomic spheres, ended near or below parallel spins and wasn't followed up. DFT often gives a metal weak moments that the real one lacks, so this one's may not be real."]}, "run_times": {"this_property": ["The learned potential PET-OMat, first guess at the structure, which DFT may not use (9 atoms): 11 s on 4 vCPUs (AMD EPYC).", "The learned potential PET-OMat, screening and relaxations of candidate slabs, 3 runs (at most 96 atoms): from 24 s (1 face) to 70 s (7 faces) on 16 vCPUs, summing to 2.2 min.", "r²SCAN relaxation in a fixed cell, 3 runs (spin-polarised, cell with vacuum): from 42 s (18 atoms, 36 k-points, 5 steps) to 3.2 min (27 atoms, 24 k-points, 6 steps) on 16 vCPUs (AMD EPYC), summing to 6.0 min.", "r²SCAN single point, 3 runs (spin-polarised, cell with vacuum): from 28 s (18 atoms, 64 k-points) to 2.8 min (27 atoms, 48 k-points) on 16 vCPUs (AMD EPYC), summing to 5.5 min.", "r²SCAN single point, 3 runs (9 atoms, spin-polarised): from 1.9 min (768 k-points) to 6.0 min (896 k-points) on 4 vCPUs, summing to 12 min.", "r²SCAN single point, 4 runs (spin-polarised): from 73 s (9 atoms, 896 k-points) to 2.2 min (27 atoms, 64 k-points, cell with vacuum) on 16 vCPUs (AMD EPYC), summing to 6.9 min.", "r²SCAN relaxation in a fixed cell (27 atoms, 36 k-points, spin-polarised, cell with vacuum, 5 steps): 2.3 min on 16 vCPUs (AMD EPYC).", "Together these used 7.0 vCPU-hours.", "These runs were for 4 cuts of its faces together."]}}